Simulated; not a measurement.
{"formula": "ZrMnNi4", "space_group": "F-43m", "property": "plasma frequency and Fermi velocity", "method": {"name": "r²SCAN", "program": "The DFT code and BoltzTraP2 26.3.1", "known_error": "In our tests on 28 metals, its plasma frequencies missed the measured ones by 13% in the median and were mostly too high, most of all in the magnets Fe and FeSn, at 1.7 and 2.6 times the measured."}, "notes": ["BoltzTraP2 interpolated the bands from 220 irreducible k-points. The sums over the Fermi surface are at 300 K, without spin–orbit coupling. The plasma frequency is Drude's, unscreened. All electrons are taken to have one mean free path λ, which isn't calculated. Correlations that make electrons heavier are left out.", "These are the figures of the magnetic order that is given, and can change much with that order.", "The remaining notes are on the crystal's structure and ground state.", "r²SCAN can give a metal moments that are too large, or that the real one lacks, and can choose the wrong order."], "structure": {"cell": {"a": 6.745}, "sites": [["Zr", "4a", 0, 0, 0], ["Mn", "4c", 0.25, 0.25, 0.25], ["Ni", "16e", 0.6241, 0.6241, 0.6241]], "relaxed_in": "r²SCAN", "starting_structure": "a calculated one from the Alexandria database"}, "values": {"plasma_frequency_eV": 3.25, "rms_fermi_velocity_1e5_m_per_s": 3.0, "resistivity_times_mean_free_path_1e-16_ohm_m2": 15.5, "spin_polarisation_of_current_percent": -2}, "ground_state": {"method": "r²SCAN", "program": "dft", "energy_above_hull_meV_per_atom": 0, "magnetic_order": "ferromagnetic"}, "notes_on_the_results": {"notes": ["The mean plasma frequency is 2.27 eV for the majority spin and 2.32 eV for the minority spin, which add in squares. In these sums the two spins have 0.17 and 0.40 states per eV and atom, with root-mean-square velocities of 3.87 and 2.55 × 10⁵ m/s. With one relaxation time, the current's spin polarisation is 2%, in favour of the minority spin."]}, "run_times": {"this_property": ["r²SCAN single point with band energies, 2 runs (6 atoms, 11×11×11 k-mesh, spin-polarised): 22 s (bands at 45 k-points) and 27 s (bands at 104 k-points) on 4 vCPUs (AMD EPYC).", "r²SCAN single point with band energies, 3 runs (6 atoms, 11×11×11 k-mesh, spin-polarised): from 14 s (bands at 220 k-points) to 20 s (bands at 320 k-points) on 16 vCPUs (AMD EPYC), summing to 52 s.", "BoltzTraP2, band interpolation and Boltzmann transport, 3 runs (6 atoms, 10 bands): from 8 s (45 irreducible k-points) to 9 s (220 irreducible k-points) on 4 vCPUs (AMD EPYC), summing to 25 s.", "Together these used 19 vCPU-minutes."]}}